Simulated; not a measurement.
{"formula": "La8Sb4AsTe3", "space_group": "R-3m", "property": "relaxed structure and formation energy", "method": {"name": "r²SCAN+rVV10", "program": "dft"}, "notes": ["A learned potential took the relaxation's first steps, and DFT finished it. No distortion of lower symmetry was looked for, except any that an order of spins or orbitals brings, so the crystal may be unstable against one.", "The values with spin–orbit coupling rest on a further run, with no atom moved. All the others leave it out.", "The hull is built from a list of measured and predicted phases of these elements, in the same method. Most of those were relaxed by a learned potential and then loosely by DFT, which in a few left the potential's cell as it was.", "The states at the Fermi level are averaged over about 0.1 eV.", "A label such as La1 counts that element's sites, in the structure's order.", "The formation energy is relative to double hcp La, rhombohedral Sb, grey As and trigonal Te.", "Our list of phases has no other structure of this formula, so none was compared."], "structure": {"cell": {"a": 9.149, "c": 22.332}, "sites": [["La", "6c", 0, 0, 0.2527], ["La", "18h", 0.1611, 0.8389, 0.5831], ["Sb", "3a", 0, 0, 0], ["Sb", "9e", 0.5, 0, 0], ["As", "3b", 0, 0, 0.5], ["Te", "9d", 0.5, 0, 0.5]], "relaxed_in": "r²SCAN+rVV10", "before_relaxation": {"source": "a calculated one from the Alexandria database", "space_group": "R-3m", "cell": {"a": 9.172, "c": 22.378}, "sites": [["La", "6c", 0, 0, 0.2525], ["La", "18h", 0.1611, 0.8389, 0.5829], ["Sb", "3a", 0, 0, 0], ["Sb", "9e", 0.5, 0, 0], ["As", "3b", 0, 0, 0.5], ["Te", "9d", 0.5, 0, 0.5]]}}, "values": {"formation_energy_eV_per_atom": -1.713, "energy_above_hull_meV_per_atom": 18, "cohesive_energy_eV_per_atom": 5.19, "band_gap_eV": 0.0, "states_at_fermi_level_per_eV_per_atom": 0.4, "unenhanced_sommerfeld_coefficient_mJ_per_K2_per_mol_of_atoms": 0.94, "density_g_per_cm3": 6.33, "volume_Å3_per_atom": 33.73, "magnetic_order": "none", "formation_energy_with_spin_orbit_eV_per_atom": -1.713, "band_gap_with_spin_orbit_eV": 0.0, "states_at_fermi_level_with_spin_orbit_per_eV_per_atom": 0.4, "dimensions_of_bonding": 3, "is_polar": false, "nearest_neighbours_Å": {"La–As": 3.16, "La–Sb": 3.2, "La–Te": 3.26}, "neighbours": {"La1": "3 Sb at 3.20 Å and 3 Te at 3.27 Å", "La2": "1 As at 3.16 Å, 3 Sb (2 at 3.20 and 1 at 3.31 Å) and 2 Te at 3.26 Å", "Sb1": "6 La at 3.31 Å [octahedron]", "Sb2": "6 La at 3.20 Å [octahedron]", "As": "6 La at 3.16 Å [AsLa₆ octahedron]", "Te": "6 La (4 at 3.26 and 2 at 3.27 Å) [TeLa₆ octahedron]"}, "lowest_mixture_of_other_formulas": [{"formula": "La3Sb2Te", "space_group": "Immm", "share_of_atoms": 0.75, "formation_energy_eV_per_atom": -1.672, "structure_is_from": "Alexandria"}, {"formula": "La2AsTe", "space_group": "R-3m", "share_of_atoms": 0.25, "formation_energy_eV_per_atom": -1.906, "structure_is_from": "Alexandria"}], "energy_above_that_mixture_meV_per_atom": 18}, "notes_on_the_results": {"notes": ["Through its 3 Te, La1 shares edges with 3 La, and corners with 9 La (La–Te–La 89 to 180°). Through its 1 As and 2 Te, La2 shares edges with 3 La, and corners with 9 La (La–As/Te–La 89 to 180°). That count leaves out Sb.", "No lower state came from starting with parallel spins."], "on_the_method": {"known_error": "On compounds with a large volume per atom in our tests, it missed measured formation enthalpies by 0.06 eV per atom and volumes by 1.7% on average. Its competing phases and elements may have used any of our builds. Put on one zero, their energies agreed within 0.13 meV per atom in nine of ten, but about one magnetic run in fifty ended in another state."}}, "run_times": {"relaxation_and_ground_state": ["The learned potential PET-MAD, first guess at the structure, which DFT may not use (16 atoms): 10 s on 4 vCPUs (Intel Xeon).", "r²SCAN+rVV10 single point, 2 runs (16 atoms): 16 s (4×4×4 k-mesh, light settings) and 26 s (16 k-points, spin-polarised) on 4 vCPUs (Intel Xeon).", "r²SCAN+rVV10 single point, 3 runs (16 atoms): from 10 s to 19 s (both of those: 4×4×4 k-mesh, spin-polarised, light settings) on 16 vCPUs, summing to 47 s.", "r²SCAN+rVV10 relaxation (16 atoms, 4×4×4 k-mesh, 5 steps): 12 s on 16 vCPUs (AMD EPYC).", "r²SCAN+rVV10 single point with band energies (16 atoms, 108 k-points, bands at 60 k-points): 39 s on 16 vCPUs (Intel Xeon).", "r²SCAN+rVV10 single point with density of states (16 atoms, 50 k-points, 400-point k-mesh for the density of states): 12 s on 16 vCPUs (AMD EPYC).", "r²SCAN+rVV10+SOC single point with density of states (16 atoms, 50 k-points, 400-point k-mesh for the density of states): 57 s on 16 vCPUs (AMD EPYC).", "Together these used 48 vCPU-minutes."]}}